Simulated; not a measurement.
{"formula": "Mg3Au4Zn7", "space_group": "C2/m", "property": "relaxed structure and formation energy", "method": {"name": "r²SCAN", "program": "our DFT code", "known_error": "On alloys and other crystals with few anions or none in our tests, it missed measured formation enthalpies by 0.05 eV per atom and volumes by 1.5% on average. Its competing phases and elements may have used any of our builds. Put on one zero, their energies agreed within 0.13 meV per atom in nine of ten, but about one magnetic run in fifty ended in another state."}, "notes": ["A learned potential took the relaxation's first steps, and DFT finished it. No distortion of lower symmetry was looked for, except any that an order of spins or orbitals brings, so the crystal may be unstable against one.", "The values with spin–orbit coupling rest on a further run, with no atom moved. All the others leave it out. In our tests on six compounds, our DFT code and VASP differed by 0.01 eV per atom on average in the coupling's effect on the formation energy.", "The hull is built from a list of measured and predicted phases of these elements, in the same method. Most of those were relaxed by a learned potential and then loosely by DFT, which in a few left the potential's cell as it was.", "In our tests the cohesive energies of 22 transition metals missed by 0.4 eV per atom on average, and a compound carries its elements' errors in proportion.", "The states at the Fermi level are averaged over about 0.1 eV.", "A label such as Mg1 counts that element's sites, in the structure's order.", "The formation energy is relative to hcp Mg, fcc Au and hcp Zn.", "Our list of phases has no other structure of this formula, so none was compared."], "structure": {"cell": {"a": 13.242, "b": 4.189, "c": 10.407, "beta": 127.46}, "sites": [["Mg", "2a", 0, 0, 0], ["Mg", "4i", 0.2916, 0, 0.244], ["Au", "4i", 0.0809, 0, 0.8031], ["Au", "4i", 0.3517, 0, 0.767], ["Zn", "2c", 0, 0, 0.5], ["Zn", "4i", 0.1828, 0, 0.4206], ["Zn", "4i", 0.3391, 0, 0.006], ["Zn", "4i", 0.449, 0, 0.6015]], "relaxed_in": "r²SCAN", "before_relaxation": {"source": "a calculated one from the Alexandria database", "space_group": "C2/m", "cell": {"a": 13.849, "b": 4.275, "c": 10.653, "beta": 130.37}, "sites": [["Mg", "2a", 0, 0, 0], ["Mg", "4i", 0.297, 0, 0.2437], ["Au", "4i", 0.0814, 0, 0.804], ["Au", "4i", 0.3412, 0, 0.7641], ["Zn", "2c", 0, 0, 0.5], ["Zn", "4i", 0.1833, 0, 0.4093], ["Zn", "4i", 0.3414, 0, 0.0085], ["Zn", "4i", 0.4441, 0, 0.6086]]}}, "values": {"formation_energy_eV_per_atom": -0.298, "energy_above_hull_meV_per_atom": 24, "cohesive_energy_eV_per_atom": 2.38, "band_gap_eV": 0.0, "states_at_fermi_level_per_eV_per_atom": 0.23, "unenhanced_sommerfeld_coefficient_mJ_per_K2_per_mol_of_atoms": 0.55, "density_g_per_cm3": 9.56, "volume_Å3_per_atom": 16.37, "magnetic_order": "none", "formation_energy_with_spin_orbit_eV_per_atom": -0.309, "band_gap_with_spin_orbit_eV": 0.0, "states_at_fermi_level_with_spin_orbit_per_eV_per_atom": 0.23, "dimensions_of_bonding": 3, "is_polar": false, "nearest_neighbours_Å": {"Au–Zn": 2.59, "Zn–Zn": 2.59, "Mg–Zn": 2.77, "Mg–Au": 2.78}, "neighbours": {"Mg1": "6 Au (2 at 2.83 and 4 at 2.89 Å), 4 Zn at 3.02 Å and 2 Mg at 3.07 Å", "Mg2": "8 Zn at 2.77 to 3.19 Å, 4 Au (2 at 2.78 and 2 at 2.91 Å) and 1 Mg at 3.07 Å", "Au1": "7 Zn at 2.63 to 2.78 Å and 3 Mg (1 at 2.83 and 2 at 2.91 Å)", "Au2": "6 Zn (5 at 2.59 to 2.86 and 1 at 3.25 Å) and 4 Mg (2 at 2.78 and 2 at 2.89 Å)", "Zn1": "6 Zn (4 at 2.61 and 2 at 3.00 Å), 2 Au at 2.64 Å and 4 Mg at 3.19 Å", "Zn2": "6 Zn at 2.59 to 3.00 Å, 4 Au (2 at 2.71, 1 at 2.78 and 1 at 2.86 Å) and 1 Mg at 2.95 Å", "Zn3": "5 Au (4 at 2.59 to 2.71 and 1 at 3.25 Å), 5 Mg (1 at 2.90, 2 at 2.94 and 2 at 3.02 Å) and 3 Zn (2 at 3.10 and 1 at 3.26 Å)", "Zn4": "6 Zn at 2.61 to 3.12 Å, 3 Au (1 at 2.71 and 2 at 2.72 Å) and 2 Mg at 2.77 and 2.96 Å"}, "shortest_distances_of_other_pairs_Å": {"Au–Au": 3.51}, "lowest_mixture_of_other_formulas": [{"formula": "MgAuZn", "space_group": "Cmcm", "share_of_atoms": 0.643, "formation_energy_eV_per_atom": -0.421, "structure_is_from": "Alexandria"}, {"formula": "AuZn3", "space_group": "Pm-3n", "share_of_atoms": 0.286, "formation_energy_eV_per_atom": -0.18, "structure_is_from": "the Materials Project"}, {"formula": "Zn", "share_of_atoms": 0.071}], "energy_above_that_mixture_meV_per_atom": 24}, "notes_on_the_results": {"notes": ["No lower state came from starting with parallel spins."]}, "run_times": {"relaxation_and_ground_state": ["The learned potential PET-MAD, first guess at the structure, which DFT may not use (14 atoms): 17 s on 4 vCPUs (AMD EPYC).", "Our DFT code, r²SCAN single point, 2 runs (14 atoms): 17 s (48 k-points, spin-polarised) and 20 s (180 k-points, light settings) on 4 vCPUs (AMD EPYC).", "Our DFT code, r²SCAN single point, 3 runs (14 atoms): from 14 s (180 k-points, spin-polarised, light settings) to 16 s (384 k-points) on 16 vCPUs (AMD EPYC), summing to 45 s.", "Our DFT code, r²SCAN relaxation, 2 runs (14 atoms, 7 steps): 24 s (180 k-points) and 27 s (384 k-points) on 16 vCPUs (AMD EPYC).", "Our DFT code, r²SCAN single point with band energies (14 atoms, 200 k-points, bands at 283 k-points): 26 s on 16 vCPUs (AMD EPYC).", "Our DFT code, r²SCAN single point with density of states (14 atoms, 108 k-points, 864-point k-mesh for the density of states): 18 s on 16 vCPUs (AMD EPYC).", "Our DFT code, r²SCAN+SOC single point with density of states (14 atoms, 108 k-points, 864-point k-mesh for the density of states): 75 s on 16 vCPUs (AMD EPYC).", "Together these used 61 vCPU-minutes."]}}